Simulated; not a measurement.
{"formula": "Ca2Hf7O16", "space_group": "R-3", "property": "electric field gradients and quadrupole couplings", "method": {"name": "r²SCAN", "program": "dft", "known_error": "In our tests on 74 crystals, 83 quadrupole couplings of various elements lay typically 10% from the measured ones, and within 25% four times in five, though small ones can be far off."}, "notes": ["The gradients are for atoms at rest. Vzz is the tensor's principal value of largest size. A coupling is the size of eQVzz/h, for the isotope's tabulated quadrupole moment Q (Stone, IAEA, INDC(NDS)-0833, 2021). A site's number counts its element's sites in the structure's order.", "Spin–orbit coupling is left out, which can move the gradients at and beside Hf. In our tests it moved some heavy elements' by next to nothing, and Bi's in Bi₂Se₃ by over half.", "The remaining notes are on the crystal's structure and ground state.", "The gap in r²SCAN is typically 20 to 30% too narrow, by our tests."], "structure": {"cell": {"a": 6.327, "c": 26.355}, "sites": [["Ca", "6c", 0, 0, 0.3333], ["Hf", "3a", 0, 0, 0], ["Hf", "18f", 0.0016, 0.3725, 0.8859], ["O", "6c", 0, 0, 0.238], ["O", "6c", 0, 0, 0.4263], ["O", "18f", 0.0077, 0.2882, 0.9596], ["O", "18f", 0.0135, 0.2877, 0.1361]], "relaxed_in": "r²SCAN", "starting_structure": "a calculated one from the Materials Project"}, "values": {"sites": {"Ca": {"Vzz_1e21_V_per_m2": -0.97, "asymmetry": 0.0, "isotope": "43Ca", "quadrupole_coupling_size_MHz": 0.952, "highest_NQR_line_MHz": 0.204}, "Hf1": {"Vzz_1e21_V_per_m2": 23.9, "asymmetry": 0.0, "isotope": "177Hf", "quadrupole_coupling_size_MHz": 1948, "highest_NQR_line_MHz": 417}, "Hf2": {"Vzz_1e21_V_per_m2": 25.6, "asymmetry": 0.54, "isotope": "177Hf", "quadrupole_coupling_size_MHz": 2083, "highest_NQR_line_MHz": 433}, "O1": {"Vzz_1e21_V_per_m2": 0.47, "asymmetry": 0.0, "Vzz_axis": "along c", "isotope": "17O", "quadrupole_coupling_size_MHz": 0.29, "highest_NQR_line_MHz": 0.087}, "O2": {"Vzz_1e21_V_per_m2": 0.82, "asymmetry": 0.0, "Vzz_axis": "along c", "isotope": "17O", "quadrupole_coupling_size_MHz": 0.51, "highest_NQR_line_MHz": 0.153}, "O3": {"Vzz_1e21_V_per_m2": 2.19, "asymmetry": 0.66, "Vzz_axis": "at 75° to its shortest bond (to Hf)", "isotope": "17O", "quadrupole_coupling_size_MHz": 1.35, "highest_NQR_line_MHz": 0.379}, "O4": {"Vzz_1e21_V_per_m2": -2.2, "asymmetry": 0.74, "Vzz_axis": "at 40° to its shortest bond (to Hf)", "isotope": "17O", "quadrupole_coupling_size_MHz": 1.36, "highest_NQR_line_MHz": 0.377}}}, "ground_state": {"method": "r²SCAN", "program": "dft", "energy_above_hull_meV_per_atom": 3, "magnetic_order": "none"}, "notes_on_the_results": {"notes": ["By Löwdin's projections, O2's p orbital along the axis of Vzz holds 1.67 electrons, and the two across it 1.66 each on average; O3's p orbital along the axis of Vzz holds 1.66 electrons, and the two across it 1.68 each on average; O4's p orbital along the axis of Vzz holds 1.70 electrons, and the two across it 1.67 each on average. These counts move charge from anions to cations, so they compare only between sites with like neighbours, and to about 0.03 electron. So small an imbalance says little about the gradient."]}, "run_times": {"this_property": ["r²SCAN single point with electric field gradients (25 atoms, 196 k-points): 14 s on 16 vCPUs (Intel Xeon).", "r²SCAN single point (25 atoms, 196 k-points): 20 s on 16 vCPUs (Intel Xeon).", "Together these used 9.1 vCPU-minutes."]}}